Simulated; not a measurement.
{"formula": "Ba5Sb3", "space_group": "P6_3/mcm", "property": "surface energy and band edges", "of": {"face": "(1 0 -1 0)", "terminations": ["Ba, with Ba at 0.67 Å and Sb at 1.17 Å beneath it as cut", "BaSb, with Ba at 2.23 Å beneath it as cut"]}, "method": {"name": "r²SCAN+rVV10 on a slab", "program": "dft"}, "notes": ["The cut breaks 10.3 Ba–Ba (4.27 to 4.46 Å) and 10.3 Ba–Sb (3.45 to 3.66 Å) bonds per nm², for the two new faces together.", "The slab's two sides differ, so its energy and stress are their means, and any pair of numbers is in the order of the terminations.", "The slab is bare and stoichiometric. A learned potential (PET-OMat) chose its cut and starting positions, from which r²SCAN+rVV10 relaxed it, with its middle held.", "The values leave out spin–orbit coupling.", "The remaining notes are on the crystal's structure and ground state.", "r²SCAN+rVV10 can choose the wrong magnetic order, or give one to a crystal that really has none."], "caution": "Some of these results are doubtful; see the notes after them.", "values": {"mean_surface_energy_J_per_m2": null, "ionisation_energy_eV": null, "electron_affinity_eV": null}, "structure": {"cell": {"a": 10.052, "c": 7.751}, "sites": [["Ba", "4d", "1/3", "2/3", 0], ["Ba", "6g", 0.2559, 0, 0.25], ["Sb", "6g", 0.6096, 0, 0.25]], "relaxed_in": "r²SCAN+rVV10", "starting_structure": "a calculated one from the Materials Project", "slab": {"atoms": 48, "thickness_A": 26.1, "surface_cell": {"a": 7.75, "b": 10.05, "gamma": 90.0}}}, "ground_state": {"method": "r²SCAN+rVV10", "program": "dft", "energy_above_hull_meV_per_atom": 0, "magnetic_order": "ferromagnetic", "kind_of_order_is_decided_in_this_method": false}, "notes_on_the_results": {"notes": ["The slab, or the cell that it's set against, may not have kept the crystal's state of spins and orbitals. So its figures are unreliable, and none is given as a value.", "The remaining notes are on the crystal's structure and ground state.", "The magnetic order is undecided, since a rougher run with opposed spins, which are slight within the atomic spheres, ended near or below parallel spins and wasn't followed up.", "In r²SCAN+rVV10, a gap as narrow as this crystal's is often half the real one, or less."], "on_the_method": {"known_error": "None applies, since it gives no value."}}, "run_times": {"this_property": ["The learned potential PET-OMat, first guess at the structure, which DFT may not use (16 atoms): 10 s on 4 vCPUs (Intel Xeon).", "The learned potential PET-OMat, screening and relaxations of candidate slabs, 3 runs (at most 96 atoms): from 57 s (1 face) to 5.2 min (12 faces) on 16 vCPUs (AMD EPYC), summing to 7.3 min.", "r²SCAN+rVV10 single point, 22 runs (spin-polarised): from 14 s (16 atoms, 45 k-points) to 6.0 min (48 atoms, 30 k-points, cell with vacuum) on 16 vCPUs (AMD EPYC), summing to 47 min.", "r²SCAN+rVV10 single point (96 atoms, 24 k-points, spin-polarised, cell with vacuum): 20 min on 32 vCPUs (Intel Xeon).", "r²SCAN+rVV10 relaxation in a fixed cell, 10 runs (spin-polarised, cell with vacuum): from 45 s (32 atoms, 16 k-points, 2 steps) to 7.5 min (64 atoms, 6 k-points, 8 steps) on 16 vCPUs (AMD EPYC), summing to 23 min.", "HSE06 single point with band energies, 2 runs (16 atoms, 12 k-points, spin-polarised): 36 s (bands at 2 k-points) and 60 s (bands at 3 k-points) on 16 vCPUs (AMD EPYC).", "r²SCAN+rVV10 single point with band energies (16 atoms, 12 k-points, bands at 1 k-point, spin-polarised): 20 s on 4 vCPUs (AMD EPYC).", "r²SCAN+rVV10 single point with band energies (16 atoms, 36 k-points, bands at 1 k-point, spin-polarised): 13 s on 16 vCPUs (AMD EPYC).", "HSE06 single point, 2 runs (32 atoms, 4 k-points, spin-polarised, cell with vacuum): 28 to 29 min each on 32 vCPUs (AMD EPYC).", "HSE06 single point, unfinished (32 atoms, 6 k-points, spin-polarised, cell with vacuum): 5.0 h on 16 vCPUs (AMD EPYC).", "Together these used 142 vCPU-hours.", "These runs were for 5 cuts of its faces together."]}}